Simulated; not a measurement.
{"formula": "La6PtGa2", "space_group": "P-62m", "property": "relaxed structure and formation energy", "method": {"name": "r²SCAN", "program": "dft", "known_error": "On alloys and other crystals with few anions or none in our tests, it missed measured formation enthalpies by 0.05 eV per atom and volumes by 1.5% on average. Its competing phases and elements may have used any of our builds. Put on one zero, their energies agreed within 0.13 meV per atom in nine of ten, but about one magnetic run in fifty ended in another state."}, "notes": ["A learned potential took the relaxation's first steps, and DFT finished it. No distortion of lower symmetry was looked for, except any that an order of spins or orbitals brings, so the crystal may be unstable against one.", "The values with spin–orbit coupling rest on a further run, with no atom moved. All the others leave it out.", "The hull is built from a list of measured and predicted phases of these elements, in the same method. Most of those were relaxed by a learned potential and then loosely by DFT, which in a few left the potential's cell as it was.", "In our tests the cohesive energies of 22 transition metals missed by 0.4 eV per atom on average, and a compound carries its elements' errors in proportion.", "The states at the Fermi level are averaged over about 0.1 eV.", "A label such as La1 counts that element's sites, in the structure's order.", "The formation energy is relative to double hcp La, fcc Pt and α-Ga.", "Our list of phases has no other structure of this formula, so none was compared."], "values": {"formation_energy_eV_per_atom": -0.613, "energy_above_hull_meV_per_atom": 31, "cohesive_energy_eV_per_atom": 4.5, "band_gap_eV": 0.0, "states_at_fermi_level_per_eV_per_atom": 0.67, "unenhanced_sommerfeld_coefficient_mJ_per_K2_per_mol_of_atoms": 1.58, "density_g_per_cm3": 7.28, "volume_Å3_per_atom": 29.61, "magnetic_order": "none", "formation_energy_with_spin_orbit_eV_per_atom": -0.61, "band_gap_with_spin_orbit_eV": 0.0, "states_at_fermi_level_with_spin_orbit_per_eV_per_atom": 0.65, "dimensions_of_bonding": 3, "is_polar": false, "nearest_neighbours_Å": {"La–Pt": 3.07, "La–Ga": 3.12}, "neighbours": {"La1": "4 Ga at 3.36 Å, 1 Pt at 3.47 Å and 6 La (2 at 3.52 and 4 at 3.80 Å)", "La2": "2 Pt at 3.07 Å, 2 Ga at 3.12 Å and 8 La (4 at 3.52 and 4 at 3.80 Å)", "Pt": "9 La (6 at 3.07 and 3 at 3.47 Å) [tricapped trigonal prism]", "Ga": "9 La (3 at 3.12 and 6 at 3.36 Å) [tricapped trigonal prism]"}, "lowest_mixture_of_other_formulas": [{"formula": "La5Ga3", "space_group": "P4/ncc", "share_of_atoms": 0.518, "formation_energy_eV_per_atom": -0.557, "structure_is_from": "the Materials Project"}, {"formula": "La7Pt3", "space_group": "P6_3mc", "share_of_atoms": 0.37, "formation_energy_eV_per_atom": -0.844, "structure_is_from": "the Materials Project"}, {"formula": "La3Ga", "space_group": "P2_1/c", "share_of_atoms": 0.111, "formation_energy_eV_per_atom": -0.38, "structure_is_from": "our own calculations"}], "energy_above_that_mixture_meV_per_atom": 31}, "structure": {"cell": {"a": 8.167, "c": 4.614}, "sites": [["La", "3f", 0.4248, 0, 0], ["La", "3g", 0.7512, 0, 0.5], ["Pt", "1a", 0, 0, 0], ["Ga", "2d", "1/3", "2/3", 0.5]], "relaxed_in": "r²SCAN", "before_relaxation": {"source": "a calculated one from the Alexandria database", "space_group": "P-62m", "cell": {"a": 8.22, "c": 4.557}, "sites": [["La", "3f", 0.4185, 0, 0], ["La", "3g", 0.7486, 0, 0.5], ["Pt", "1a", 0, 0, 0], ["Ga", "2d", "1/3", "2/3", 0.5]]}}, "notes_on_the_results": {"notes": ["No lower state came from starting with parallel or opposed spins. The first, coarse run had moments, which died in the relaxation."]}, "run_times": {"relaxation_and_ground_state": ["The learned potential PET-MAD, first guess at the structure, which DFT may not use (9 atoms): 17 s on 4 vCPUs (Intel Xeon).", "r²SCAN single point, 15 runs (9 atoms): from 17 s (200 k-points, light settings) to 74 s (200 k-points, spin-polarised, light settings) on 4 vCPUs (AMD EPYC), summing to 10 min.", "r²SCAN single point, 3 runs (18 atoms, spin-polarised, light settings): from 29 s (100 k-points) to 73 s (144 k-points) on 16 vCPUs (AMD EPYC), summing to 2.4 min.", "r²SCAN relaxation, 2 runs (9 atoms, 225 k-points, spin-polarised, 6 steps): 46 to 52 s each on 16 vCPUs (AMD EPYC).", "r²SCAN single point with band energies (9 atoms, 225 k-points, bands at 88 k-points): 17 s on 16 vCPUs (AMD EPYC).", "r²SCAN single point with density of states (9 atoms, 112 k-points, 896-point k-mesh for the density of states): 27 s on 4 vCPUs (AMD EPYC).", "r²SCAN+SOC single point with density of states (9 atoms, 112 k-points, 896-point k-mesh for the density of states): 36 s on 16 vCPUs (AMD EPYC).", "Together these used 2.1 vCPU-hours."]}}